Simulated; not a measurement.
{"formula": "Mg2MnTi3S8", "space_group": "R-3m", "property": "surface energy and work function", "of": {"face": "(0 1 -1 2)", "terminations": ["half a plane of Mg, with 2 S at 1.16 Å beneath it as cut", "half a plane of Mg, with Ti2S4 at 1.30 Å beneath it as cut"]}, "method": {"name": "r²SCAN on a slab", "program": "dft", "known_error": "In our r²SCAN tests on four faces of Fe and Ni, work functions were 0.25 to 1.0 eV too low, and Fe's mean surface energy matched measurement; other magnets' are untested."}, "notes": ["The slab was started in the crystal's magnetic order, and no other was tried at the face.", "The surface stress is rough: in our test on one face of a metal, it went from 0.8 to 1.9 N/m with the mesh and the thickness.", "The moments are sizes, for each element's outermost atoms, however deep those lie. Each is within a sphere whose radius is about 0.4 of its atom's shortest bond, so a change in that bond at the face changes the value by that alone.", "The cut leaves half of one plane on each side, and a face that ends in a whole plane can have very different values.", "The cut breaks 5.6 Ti–S (2.47 to 2.51 Å), 3.7 Mg–S (2.41 to 2.45 Å) and 1.9 Mn–S (2.54 Å) bonds per nm², for the two new faces together.", "The slab's two sides differ, so its energy and stress are their means, and any pair of numbers is in the order of the terminations.", "The slab is bare and stoichiometric. A learned potential (PET-OMat) chose its cut and starting positions, from which r²SCAN relaxed it, with its middle held. A reconstruction may have been missed, and no other thickness was tried.", "The remaining notes are on the crystal's structure and ground state.", "Without a U, r²SCAN can turn an insulating sulfide or selenide with moments into a metal, as r²SCAN did GaV₄S₈ in our tests, though most such metals had no gap in HSE06 either.", "r²SCAN can give a metal moments that are too large, or that the real one lacks, and can choose the wrong order."], "caution": "Some of these results are doubtful; see the notes after them.", "values": {"mean_surface_energy_J_per_m2": 0.58, "work_function_eV": [4.69, 4.62], "mean_tensile_surface_stress_averaged_over_directions_N_per_m": 0.9, "outer_atoms_move_out_from_slab_middle_A": [{"Mg": -0.97}, {"Mg": -1.71}], "moment_within_spheres_of_topmost_atoms_μB": [{"Ti": 0.24, "Mn": 4.26}, {"Ti": 0.46, "Mn": 4.29}], "their_moment_within_spheres_in_the_crystal_μB": [{"Ti": 0.61, "Mn": 4.25}, {"Ti": 0.61, "Mn": 4.25}]}, "structure": {"cell": {"a": 7.261, "c": 18.287}, "sites": [["Mg", "6c", 0, 0, 0.3757], ["Mn", "3a", 0, 0, 0], ["Ti", "9d", 0.5, 0, 0.5], ["S", "6c", 0, 0, 0.2418], ["S", "18h", 0.1546, 0.8454, 0.0894]], "relaxed_in": "r²SCAN", "starting_structure": "a calculated one from the Alexandria database", "slab": {"atoms": 56, "thickness_A": 10.4, "surface_cell": {"a": 7.4, "b": 14.52, "gamma": 90.0}}}, "ground_state": {"method": "r²SCAN", "program": "dft", "energy_above_hull_meV_per_atom": 67, "magnetic_order": "ferromagnetic", "kind_of_order_is_decided_in_this_method": false}, "notes_on_the_results": {"notes": ["Those differ slightly, which adds to the error of any difference between the runs, and can by itself fail a check.", "Relaxing forms new Mg–S bonds of 2.62 Å in place of severed ones.", "It moves Mg atoms by up to 1.8 Å, so the values are of a face that has rearranged, and may no longer end as it was cut.", "Another cut of this face gives 0.54 J/m², as the mean of its two sides.", "The remaining notes are on the crystal's structure and ground state.", "The magnetic order is undecided, since the lowest states are too close to rank with confidence."]}, "run_times": {"this_property": ["The learned potential PET-OMat, first guess at the structure, which DFT may not use (14 atoms): 9 s on 4 vCPUs (AMD EPYC).", "The learned potential PET-OMat, screening and relaxations of candidate slabs, 3 runs (at most 96 atoms): from 1.8 min (1 face) to 8.9 min (13 faces) on 16 vCPUs, summing to 15 min.", "r²SCAN relaxation in a fixed cell, 3 runs (spin-polarised, cell with vacuum): from 60 s (28 atoms, 25 k-points, 6 steps) to 7.8 min (56 atoms, 15 k-points, 11 steps) on 16 vCPUs, summing to 12 min.", "r²SCAN single point, 8 runs (spin-polarised): from 76 s (28 atoms, 416 k-points) to 8.9 min (56 atoms, 32 k-points, cell with vacuum) on 16 vCPUs, summing to 25 min.", "r²SCAN relaxation in a fixed cell (56 atoms, 15 k-points, spin-polarised, cell with vacuum, 12 steps): 86 min on 16 vCPUs (Intel Xeon).", "r²SCAN single point with band energies (56 atoms, 40 k-points, bands at 17 k-points, spin-polarised, cell with vacuum): 15 min on 16 vCPUs (Intel Xeon).", "Together these used 41 vCPU-hours.", "These runs were for 4 cuts of its faces together."]}}